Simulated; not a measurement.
{"formula": "K3Sc2NpSe6", "space_group": "C2/m", "property": "electric field gradients and quadrupole couplings", "method": {"name": "r²SCAN+rVV10", "program": "dft", "known_error": "In our tests on 74 crystals, none a known magnet or with a U, 83 quadrupole couplings lay typically 10% from the measured ones, but small ones can be far off, and in four salts with nearly degenerate d orbitals Fe's Mössbauer splittings were mostly 1.6 to 3 times too large."}, "notes": ["The gradients are for atoms at rest. Vzz is the tensor's principal value of largest size. A coupling is the size of eQVzz/h, for the isotope's tabulated quadrupole moment Q (Stone, IAEA, INDC(NDS)-0833, 2021). A site's number counts its element's sites in the structure's order.", "Spin–orbit coupling is left out, which can move the gradients at and beside Np. In our tests it moved some heavy elements' by next to nothing, and Bi's in Bi₂Se₃ by over half.", "The remaining notes are on the crystal's structure and ground state.", "A partly filled 5f shell has several states in r²SCAN, and a calculation can end in one that is up to 0.1 eV per atom above the lowest, with another gap and another ranking of the magnetic orders.", "The ground state's moments on neptunium are the spins alone, without the orbital moments that spin–orbit coupling brings. The real moments on neptunium, and their order, may be quite different, or they may vanish.", "r²SCAN puts the filled 5f levels of neptunium too high and the empty ones too low, so the real gap may be much wider than r²SCAN's.", "r²SCAN+rVV10 can choose the wrong magnetic order, or give one to a crystal that really has none."], "caution": "The crystal's structure or ground state is in some doubt; see the notes after the results.", "structure": {"cell": {"a": 7.08, "b": 12.263, "c": 7.895, "beta": 107.45}, "sites": [["K", "2a", 0, 0, 0], ["K", "4g", 0, 0.3375, 0], ["Sc", "4h", 0, 0.1671, 0.5], ["Np", "2d", 0, 0.5, 0.5], ["Se", "4i", 0.2155, 0, 0.701], ["Se", "8j", 0.2435, 0.3243, 0.7023]], "relaxed_in": "r²SCAN+rVV10", "starting_structure": "a calculated one from the Alexandria database"}, "values": {"sites": {"K1": {"Vzz_1e21_V_per_m2": -2.0, "asymmetry": 0.01, "isotope": "39K", "quadrupole_coupling_size_MHz": 2.92, "highest_NQR_line_MHz": 1.46}, "K2": {"Vzz_1e21_V_per_m2": -1.81, "asymmetry": 0.13, "isotope": "39K", "quadrupole_coupling_size_MHz": 2.64, "highest_NQR_line_MHz": 1.33}, "Sc": {"Vzz_1e21_V_per_m2": 0.178, "asymmetry": 0.47, "Vzz_axis": "at 49° to its shortest bond (to Se)", "isotope": "45Sc", "quadrupole_coupling_size_MHz": 0.949, "highest_NQR_line_MHz": 0.199}, "Np": {"Vzz_1e21_V_per_m2": null}, "Se1": {"Vzz_1e21_V_per_m2": -3.98, "asymmetry": 0.29}, "Se2": {"Vzz_1e21_V_per_m2": -4.4, "asymmetry": 0.34}}}, "ground_state": {"method": "r²SCAN+rVV10", "program": "dft", "energy_above_hull_meV_per_atom": null, "magnetic_order": "ferromagnetic", "kind_of_order_is_decided_in_this_method": false}, "notes_on_the_results": {"notes": ["In 10²¹ V/m², Vzz comes out as +12.6 (asymmetry 0.27) at Np. That isn't given as a value, since the f shell may be partly filled, and this calculation can't be relied on for which of its orbitals are filled.", "The gradients are those of the magnetic state, whose order, uneven filling of the orbitals or slight distortion can give a site a gradient or an asymmetry that the structure's symmetry forbids. Where it makes a site's atoms differ, the largest is given. Vzz runs from −4.40 to −3.91 at Se2. An NQR line leaves out the hyperfine field of that order, which would split it.", "The remaining notes are on the crystal's structure and ground state.", "The magnetic order is undecided, since the lowest states are too close to rank with confidence. The spins lie 7.1 Å or more apart and hardly couple, so they would be paramagnetic at all but the lowest temperatures.", "The gap depends on the order: in r²SCAN+rVV10 and on the same k-points, another state, with opposed spins and no net moment, has a gap that is 0.16 eV wider.", "The f electrons can settle in several states here, and a plain start needn't reach the lowest. So after a first relaxation and search of the magnetic orders, the DFT code searched for it, on coarse settings and with no symmetry imposed. The r²SCAN+rVV10 structure and order were then found again, starting from that search's orbitals, which may have less symmetry than the structure that is given. A lower state may still exist, as in a larger cell. The crystal isn't compared with competing phases, since their orbitals weren't searched in that way. The ground state wasn't run with spin–orbit coupling, since such a run can't be started from chosen orbitals here."]}, "run_times": {"this_property": ["r²SCAN+rVV10 single point with electric field gradients (12 atoms, 144 k-points, spin-polarised): 6.8 min on 4 vCPUs (Intel Xeon)."]}}